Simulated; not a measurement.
{"formula": "Na4PbO4", "space_group": "P-1", "property": "point defect", "of": {"defect": "O vacancy", "site": ["O", "2i", 0.0147, 0.685, 0.6225]}, "method": {"name": "DD-RSH-CAM supercell at one k-point, with the atoms held where r²SCAN left them after a search in PBEsol, and corrected for its size", "program": "VASP 6.6.1, with our DFT code for the band gap and the permittivities, and pydefect 0.10.1 for the correction", "known_error": "Seven anion vacancies' levels were 0.2 eV from measured ones on average."}, "notes": ["VASP then ran DD-RSH-CAM on three of the defect's structures and on the perfect cell, with the atoms held. Those are the states that were stable in r²SCAN or might become so, and the hybrid hasn't tested any other charge. The valence-band top is the perfect cell's highest level, moved by r²SCAN's step from its k-point to the true top, and the gap of 4.8 eV is DD-RSH-CAM's by our DFT code. These values leave out spin–orbit coupling, which hardly changes the ground state's gap. DD-RSH-CAM's share of exact exchange falls from 100% at short range to 31% at long range, which is the inverse of the crystal's electronic permittivity, and is half way between at 0.4 Å.", "Only the nearest neighbours are listed, so longer bonds may be left out.", "In our tests on nine oxides of Zn, Cd or main-group metals, DD-RSH-CAM's gap was always wider than the measured one, by 0.7 eV on average. So this gap may be too wide, and levels may lie nearer one edge or both than is given.", "The remaining notes are on the crystal's structure and ground state.", "The gap in r²SCAN is typically 20 to 30% too narrow, by our tests."], "caution": "Some of these results are doubtful; see the notes after them.", "structure": {"cell": {"a": 5.931, "b": 5.936, "c": 8.965, "alpha": 70.93, "beta": 82.49, "gamma": 68.76}, "sites": [["Na", "2i", 0.2214, 0.1121, 0.2054], ["Na", "2i", 0.2357, 0.9808, 0.5677], ["Na", "2i", 0.2461, 0.564, 0.4086], ["Na", "2i", 0.2518, 0.7481, 0.9949], ["Pb", "2i", 0.225, 0.3389, 0.7709], ["O", "2i", 0.0107, 0.1155, 0.8041], ["O", "2i", 0.0147, 0.685, 0.6225], ["O", "2i", 0.3419, 0.348, 0.9734], ["O", "2i", 0.4915, 0.1996, 0.6146]], "relaxed_in": "r²SCAN", "starting_structure": "a calculated one from the Materials Project"}, "values": {"host_band_gap_eV": 4.81, "stable_charges": [2, 1, 0], "further_charges_may_be_stable": true, "transition_levels": [{"charges": "+2/+1", "above_valence_band_eV": 2.7, "below_conduction_band_eV": 2.11}, {"charges": "+1/0", "above_valence_band_eV": 2.97, "below_conduction_band_eV": 1.84}]}, "ground_state": {"method": "r²SCAN", "program": "our DFT code", "energy_above_hull_meV_per_atom": 22, "magnetic_order": "none"}, "notes_on_the_results": {"notes": ["Charges from +2 to 0 were calculated, in a supercell of 54 atoms whose images lie 9.8 Å apart. There, at one mean-value k-point, away from Γ, VASP relaxed nine defect structures with PBEsol, and then, with r²SCAN, the best at each charge that the defect held. A relaxation stops, often at its first step in the second functional, once it is predicted to gain under 4 meV more in the first or 8 meV in the second, and that gain is counted. One that runs out of steps may have up to 50 meV left. The size correction (after Kumagai and Oba) uses a static permittivity of 6.7 to 8.5 by axis. Of three sites it is on the one that is lowest at a charge of +2, by 0.52 and 0.70 eV in PBEsol. Its other charges were started only there, and on another site its levels may differ. Of the four sites that O has, only three were calculated.", "As the Fermi level rises through the gap, the defect's charge goes from +2 to +1, then 0. (+2/+1) lies 2.70 eV above the valence-band top and 2.11 eV below the conduction-band bottom. (+1/0) lies 2.97 eV above the valence-band top and 1.84 eV below the conduction-band bottom. No negative state was found to be stable in the gap.", "Counting from the valence-band top, the study from r²SCAN's energies, in HSE06's gap of 2.8 eV, has (+2/+1) at 1.15 eV; (+1/0) at 1.53 eV. That puts (+2/+1) 1.66 eV and (+1/0) 1.29 eV below HSE06's conduction-band bottom.", "At a charge of +2, one Pb atom nearby moves 1.0 Å away from the site, and then has 4 O at 2.01 to 2.37 Å. At a charge of +1, with one unpaired electron and 87% of the atoms' spin on three O, its nearest Pb (at first 2.08 Å away) moves about 0.15 Å inwards, and its 4 nearest Na (at first 2.29 to 2.45 Å away) move about 0.3 Å outwards. At a charge of 0, its nearest Pb (at first 2.08 Å away) moves about 0.4 Å inwards, and its 4 nearest Na (at first 2.29 to 2.45 Å away) move about 0.2 Å outwards.", "At a charge of 0, DD-RSH-CAM leaves a force of 1.6 eV/Å, net of any in the perfect cell, on an atom, so that state might gain up to some tenths of an eV by relaxing.", "No run was made at a negative charge, since the search stops where PBEsol shows no level of the defect's own for more electrons, so such a state isn't ruled out.", "The remaining notes are on the crystal's structure and ground state.", "Learned potentials relaxed some other structures of this formula and put them higher, and DFT didn't calculate them, so one may still be lower."]}, "run_times": {"this_property": ["Our DFT code, r²SCAN DFPT permittivity and Born charges with their ground state (18 atoms, 60 k-points, further k-points of its own for the field's response): 5.8 min on 4 vCPUs (Intel Xeon Platinum 8488C).", "Our DFT code, RPA@r²SCAN dielectric matrix at one q-point with its ground state (18 atoms, 4 k-points, 1,160 empty bands, 150 eV screening cutoff): 30 s on 16 vCPUs (AMD EPYC).", "Our DFT code, DD-RSH-CAM single point (18 atoms, 32 k-points): 2.0 min on 16 vCPUs (AMD EPYC).", "Our DFT code, r²SCAN single point (18 atoms, 32 k-points): 19 s on 4 vCPUs (AMD EPYC).", "Our DFT code, HSE06 single point (18 atoms, 32 k-points): 1.8 min on 16 vCPUs (AMD EPYC).", "Our DFT code, r²SCAN single point with band energies (18 atoms, 75 k-points, bands at 4 k-points): 8 s on 16 vCPUs (AMD EPYC).", "Our DFT code, r²SCAN DFPT Γ-point phonons, permittivity and Born charges with their ground state (18 atoms, 60 k-points, further k-points of its own for the field's response): 94 s on 16 vCPUs (AMD EPYC).", "pydefect, finite-size charge corrections, 10 runs: 2 to 4 s each on 4 vCPUs, summing to 25 s.", "Its runs, timed or not, include those on the perfect crystal, and the semilocal search for the defect's structures."]}}